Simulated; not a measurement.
{"reaction": "[Mg(H₂O)₆]²⁺ + SO₄²⁻ ⇌ [Mg(SO₄)(H₂O)₅] + H₂O", "what": "Binding of SO₄²⁻, to give Mg(II) with 1 × sulfate, at a net charge of 0", "ligand": {"name": "sulfate", "as_a_neutral_molecule": "H₂SO₄", "SMILES_without_its_movable_protons,_and_with_its_donors_numbered": "[O-:1]S([O-:2])(=[O:3])=[O:4]"}, "about": "An equilibrium in water at 25 °C and infinite dilution, of the sort that decides what wet etches, cleans and polishes dissolve and keep in solution. A complex here has one central atom, and is given in its lowest form found, with whatever number of bound waters that has. Ions and ligands are crossed to fill series, so many of these species would really precipitate, polymerise or react further, or form too slowly to be seen, and none of that is considered.", "series": ["Binding of SO₄²⁻, to give M(II) with 1 × sulfate, at a net charge of 0", "Binding of L, with a charge of −2, to give Mg(II) with 1 × L, at a net charge of 0", "Binding of SO₄²⁻, to give Mg(II) with n × sulfate, at a net charge of +2 − 2n"], "method": {"solvent": "There are two models of the water, both inside a continuum. The fuller one gives each solute 12 explicit outer waters, beyond any that are bound to its centre. The other has no outer waters. The continuum has no hydrogen bonds, and hydrates small or highly charged ions too weakly, so without outer waters a reaction that neutralises charge is often too favourable by many powers of ten.", "structures": "The learned potential OrbMol-v2, with a cheap continuum and corrections from DFT, searched the number of bound waters, the donors, the protons' places, the shape and the conformation. The lowest forms were then relaxed in B3LYP-D4 by PySCF, in C-PCM water with SMD's radii, with def2-SVP on H to F, def2-TZVP on heavier atoms (less the main groups' f functions), and diffuse functions on N, chalcogens and halogens. They were ranked by their free energy in ωB97M-V, the main method, less 8 kJ/mol for each bound water, which is our estimate of its gain from outer waters. The lowest was given outer waters, as were any close second and any likely form with one or two more bound waters, which may last only among outer ones. The lowest of those was then taken, by that method and the potential's vibrations, or by DFT's own where those were in doubt. It's used in every method. The model with no outer waters uses the form from which that cluster was begun, which needn't be its own lowest. Except under its clusters, a species is described below as it is with no outer waters.", "outer_waters": "The learned potential searched about 250 arrangements of the outer waters on that form, and B3LYP-D4 relaxed the whole of the likeliest cluster in which the solute keeps its protons and ligands. Its vibrations are from one-sided differences of DFT's forces, less the potential's estimate of their anharmonic error. A solute X has the chemical potential of X(H₂O)₁₂, less that of (H₂O)₁₂ at a twelfth of the liquid's concentration. One minimum so stands for the liquid's many arrangements. Bound waters may come off as it relaxes, which leaves more than 12 outer ones, and those further ones are subtracted at water's own chemical potential. The solute's conformation isn't searched again among the waters, so it may keep an inner hydrogen bond that they would really open. A free ligand, or an ion with only water's ligands, usually has the mean of two or three independent searches. Any CCSD(T) value with outer waters is ωB97M-V's, plus what CCSD(T) changes in the reaction without them, in which each proton is for this counted as H₃O⁺ less H₂O. There is none if a species has another form among the waters.", "free_energies": "All methods share the terms for nuclear motion: a rigid rotor with B3LYP-D4's unscaled harmonic vibrations, from differences of its forces, with Grimme's free-rotor entropy for modes under about 100 cm⁻¹. Small imaginary wavenumbers, which waters' nearly free turns often give, count as real. The terms include the spin's multiplicity and the symmetry number, which for a complex and its clusters is that of its donors on the nearest ideal polyhedron, halved if it's chiral and its ligand isn't. A linear complex has the whole molecule's, if that is larger. Other forms, conformers and orbital degeneracy aren't counted. Solutes are at 1 mol/L, and water is the pure liquid.", "energies": "Final energies are single points by PySCF, in the def2-TZVPD basis with density fitting, in SMD's continuum of water at 25 °C, with SMD18's radii for Br and I and at least 2 Å for each metal. Elements past Kr have def2's scalar-relativistic core potentials, and there is no other relativity, no spin–orbit coupling and no counterpoise correction. The second continuum is C-PCM, with 1.2 times the van der Waals radii (1.32 Å for H, and at least 2.4 Å for metals) and no surface tensions. The values in a vacuum are on the same structures. There most ions with two or more negative charges don't bind their last electrons, which only the basis holds in.", "water": "With outer waters, a water molecule's chemical potential is the step from (H₂O)₁₂ to (H₂O)₁₃, by the means of about 16 searches of each. Without them, it's that of one molecule in the continuum, at 55.34 mol/L.", "properties": "Charges, spins and Wiberg's bond orders are of ωB97M-V's orbitals in SMD, in intrinsic atomic orbitals that are built on the free atoms' Hartree–Fock orbitals. The frontier levels are that calculation's too, where the lowest empty one is often a diffuse state, and the dipole is about the centre of mass.", "tests": "Of 464 species that were searched again with twice the starts, 13 came out over 14 kJ/mol lower with outer waters, which is 2.5 powers of ten in a constant, and 13 as much higher. The largest fall was 25 kJ/mol. Of 925 searches of outer waters on ions that had several, 1 ended over 25 kJ/mol above their middle one, or the lower of two. Such a stray is left out, but wouldn't be noticed in a complex with a ligand, which nearly always has only one. In 189 reactions with no outer waters, ωB97M-V/def2-QZVPPD was 2.9 kJ/mol from the main method on average (4.2% of their free energies' mean size). In 189 reactions with no outer waters, ωB97M-V by Psi4 was 0.9 kJ/mol from the main method on average (1.3% of their free energies' mean size).", "runs": "The runs below include those on rival forms, whose warnings needn't apply to the forms that are used."}, "results": [{"model": "with 12 outer waters", "equation": "[Mg(H₂O)₆]²⁺ + SO₄²⁻ ⇌ [Mg(SO₄)(H₂O)₅] + H₂O", "known_error": "Against 553 binding constants that were measured, or follow from measured constants, ωB97M-V's values with 12 outer waters were 2.5 powers of ten off on average (50% of their mean size), with a mean error of +1.8. The other methods' average misses were: PBE0-D3(BJ) 3.3, r²SCAN-D4 2.9, CCSD(T) 2.5 (on 131). Between like-charged cases that differ only in the ion or the ligand, the 2741 changes were off by 67% of their measured mean size, and 92% of the 1754 of a power of ten or more had the right sign. Within one oxidation state, the 2708 changes were off by 67% of their measured mean size, and 92% of the 1736 of a power of ten or more had the right sign. The check of ωB97M-V, whose marks were 2 powers of ten, 50% and 85%, was missed. For the 270 with a ligand that we class, like this one, as binding by one donor, the mean error was +0.3, with a standard deviation of 1.9. For the 77 with this case's charges, the mean error was +2.1, with a standard deviation of 2.1. For the 8 with this ion, the mean error was +4.2, with a standard deviation of 4.9. For the 24 with this ligand, the mean error was +0.9, with a standard deviation of 1.7.", "scatter": "Independent searches of one solute's outer waters scatter by about 6 kJ/mol, which here is a standard deviation of about 1.3 in the value.", "log₁₀ K of binding": {"ωB97M-V": 2.5, "PBE0-D3(BJ)": 4.1, "r²SCAN-D4": 3.2}, "agreement": "The 3 methods agree in sign, and span 1.6, or 64% of ωB97M-V's value. They share the structures and the model of the water, whose errors aren't in that spread."}, {"model": "with no outer waters", "equation": "[Mg(H₂O)₆]²⁺ + SO₄²⁻ ⇌ [Mg(SO₄)(H₂O)₅] + H₂O", "known_error": "Against 553 binding constants that were measured, or follow from measured constants, ωB97M-V's values with no outer waters were 9.3 powers of ten off on average (185% of their mean size), with a mean error of +9.3. The other methods' average misses were: PBE0-D3(BJ) 10.0, r²SCAN-D4 10.1, LC-ωPBE-D3(BJ) 10.4, CCSD(T) 9.1 (on 188). Between like-charged cases that differ only in the ion or the ligand, the 2741 changes were off by 121% of their measured mean size, and 93% of the 1754 of a power of ten or more had the right sign. Within one oxidation state, the 2708 changes were off by 120% of their measured mean size, and 93% of the 1736 of a power of ten or more had the right sign. The check of ωB97M-V, whose marks were 2 powers of ten, 50% and 85%, was missed. For the 270 with a ligand that we class, like this one, as binding by one donor, the mean error was +6.9, with a standard deviation of 5.1. For the 77 with this case's charges, the mean error was +10.2, with a standard deviation of 3.4. For the 8 with this ion, the mean error was +10.5, with a standard deviation of 6.7. For the 24 with this ligand, the mean error was +8.6, with a standard deviation of 3.5.", "log₁₀ K of binding": {"ωB97M-V": 8.5, "PBE0-D3(BJ)": 9.3, "r²SCAN-D4": 9.6, "LC-ωPBE-D3(BJ)": 8.6}, "agreement": "The 4 methods agree in sign, and span 1.1, or 13% of ωB97M-V's value. They share the structures and the model of the water, whose errors aren't in that spread.", "in_another_continuum": {"ωB97M-V in C-PCM": 14.6}}], "free_energy's_parts_kJ_per_mol": {"ωB97M-V energy in a vacuum": -1550.0, "ωB97M-V SMD solvation": 1475.3, "B3LYP-D4 nuclear motion, with spin and symmetry": 26.3, "total with no outer waters": -48.4, "ωB97M-V change to the model with outer waters": 34.0, "total with 12 outer waters": -14.4}, "species": [{"species": "[Mg(H₂O)₆]²⁺", "spin": "singlet", "coordination_number": 6, "shape": "octahedral", "bonds_to_the_centre": [{"donor": "H₂O", "B3LYP-D4_lengths_Å": [2.085, 2.085, 2.086, 2.086, 2.086, 2.086], "ωB97M-V_bond_orders": [0.09, 0.09, 0.09, 0.09, 0.09, 0.09]}], "ωB97M-V_charges_e": {"Mg": 1.67, "H₂O, on average": 0.06}, "most_positive_proton": {"on": "O", "ωB97M-V_charge_e": 0.436, "B3LYP-D4_bond_length_Å": 0.97}, "ωB97M-V_levels_eV": {"highest filled": -12.231, "lowest empty": 0.372}, "ωB97M-V_dipole_D": 0.16, "ωB97M-V_SMD_solvation_energy_kJ_per_mol": -878.1, "B3LYP-D4_zero_point_energy_kJ_per_mol": 380.1, "B3LYP-D4_symmetric_stretch_of_the_bonds_to_the_centre_cm⁻¹": 332, "symmetry_number": 24, "searched": {"relaxations by the learned potential": 264, "constitutions ranked by DFT": 9, "forms that DFT began to relax": 6}, "other_forms": [{"form": "[Mg(H₂O)₅]²⁺", "spin": "singlet", "shape": "trigonal bipyramidal", "donors": {"H₂O": 5}, "free_energy_above_it_with_no_outer_waters_kJ_per_mol": {"ωB97M-V": 18.7, "PBE0-D3(BJ)": 16.6, "r²SCAN-D4": 20.1, "LC-ωPBE-D3(BJ)": 15.7}}], "its_clusters_with_outer_waters": [{"hydrogen_bonds_given_to_the_outer_waters": 10, "hydrogen_bonds_taken_from_them": 3, "ωB97M-V_charge_on_them_e": 0.54, "B3LYP-D4_bonds_to_the_centre_Å": {"H₂O": [2.044, 2.091, 2.097, 2.108, 2.116, 2.134]}, "ωB97M-V_chemical_potential_less_that_with_no_outer_waters_kJ_per_mol": -10.9}, {"hydrogen_bonds_given_to_the_outer_waters": 11, "hydrogen_bonds_taken_from_them": 4, "ωB97M-V_charge_on_them_e": 0.52, "B3LYP-D4_bonds_to_the_centre_Å": {"H₂O": [2.077, 2.101, 2.101, 2.102, 2.118, 2.119]}, "ωB97M-V_chemical_potential_less_that_with_no_outer_waters_kJ_per_mol": -5.4}, {"hydrogen_bonds_given_to_the_outer_waters": 11, "hydrogen_bonds_taken_from_them": 4, "ωB97M-V_charge_on_them_e": 0.55, "B3LYP-D4_bonds_to_the_centre_Å": {"H₂O": [2.08, 2.086, 2.103, 2.107, 2.119, 2.124]}, "ωB97M-V_chemical_potential_less_that_with_no_outer_waters_kJ_per_mol": -5.2}]}, {"species": "SO₄²⁻", "spin": "singlet", "ωB97M-V_most_negative_donor's_charge_e": -1.14, "ωB97M-V_levels_eV": {"highest filled": -9.054, "lowest empty": 1.174}, "ωB97M-V_dipole_D": 0.01, "ωB97M-V_SMD_solvation_energy_kJ_per_mol": -984.4, "B3LYP-D4_zero_point_energy_kJ_per_mol": 39.5, "symmetry_number": 12, "searched": {"relaxations by the learned potential": 176, "constitutions ranked by DFT": 1, "forms that DFT began to relax": 1}, "its_clusters_with_outer_waters": [{"hydrogen_bonds_given_to_the_outer_waters": 0, "hydrogen_bonds_taken_from_them": 10, "ωB97M-V_charge_on_them_e": -0.57, "ωB97M-V_chemical_potential_less_that_with_no_outer_waters_kJ_per_mol": -30.4}, {"hydrogen_bonds_given_to_the_outer_waters": 0, "hydrogen_bonds_taken_from_them": 9, "ωB97M-V_charge_on_them_e": -0.55, "ωB97M-V_chemical_potential_less_that_with_no_outer_waters_kJ_per_mol": -24.2}, {"hydrogen_bonds_given_to_the_outer_waters": 0, "hydrogen_bonds_taken_from_them": 10, "ωB97M-V_charge_on_them_e": -0.57, "ωB97M-V_chemical_potential_less_that_with_no_outer_waters_kJ_per_mol": -30.1}]}, {"species": "[Mg(SO₄)(H₂O)₅]", "spin": "singlet", "coordination_number": 6, "shape": "octahedral", "opposite_each_other": ["H₂O and H₂O", "H₂O and H₂O", "H₂O and sulfuryl O of SO₄"], "bonds_to_the_centre": [{"donor": "sulfuryl O of SO₄", "B3LYP-D4_lengths_Å": [2.045], "ωB97M-V_bond_orders": [0.11]}, {"donor": "H₂O", "B3LYP-D4_lengths_Å": [2.091, 2.093, 2.096, 2.098, 2.107], "ωB97M-V_bond_orders": [0.09, 0.09, 0.09, 0.09, 0.09]}], "ωB97M-V_charges_e": {"Mg": 1.65, "SO₄": -1.75, "H₂O, on average": 0.02}, "most_positive_proton": {"on": "O", "ωB97M-V_charge_e": 0.434, "B3LYP-D4_bond_length_Å": 0.97}, "ωB97M-V_levels_eV": {"highest filled": -9.815, "lowest empty": 0.484}, "ωB97M-V_dipole_D": 28.91, "ωB97M-V_SMD_solvation_energy_kJ_per_mol": -356.3, "B3LYP-D4_zero_point_energy_kJ_per_mol": 368.0, "symmetry_number": 4, "searched": {"relaxations by the learned potential": 440, "constitutions ranked by DFT": 29, "forms that DFT began to relax": 10}, "other_forms": [{"form": "[Mg(SO₄)(H₂O)₄]", "spin": "singlet", "shape": "octahedral", "donors": {"sulfuryl O of SO₄": 2, "H₂O": 4}, "free_energy_above_it_with_no_outer_waters_kJ_per_mol": {"ωB97M-V": 8.3, "PBE0-D3(BJ)": 11.3, "r²SCAN-D4": 13.1, "LC-ωPBE-D3(BJ)": 6.4}}, {"form": "[Mg(SO₄)(H₂O)₄]", "spin": "singlet", "shape": "trigonal bipyramidal", "donors": {"sulfuryl O of SO₄": 1, "H₂O": 4}, "free_energy_above_it_with_no_outer_waters_kJ_per_mol": {"ωB97M-V": 17.3, "PBE0-D3(BJ)": 14.7, "r²SCAN-D4": 18.6, "LC-ωPBE-D3(BJ)": 14.2}}], "B3LYP-D4_harmonic_wavenumbers_cm⁻¹": "40 74 87 100 115 125 132 137 143 152 154 176 188 209 217 245 250 257 285 306 311 316 344 378 394 404 443 447 488 493 503 537 552 579 596 610 845 878 952 1006 1037 1127 1576 1576 1580 1596 1604 3256 3269 3764 3764 3766 3814 3815 3838 3838 3841", "B3LYP-D4_atoms_Å": "Mg 0.000 0.000 0.000; O 1.278 0.193 1.585; S 2.606 0.910 1.607; O 2.365 2.326 1.206; O 3.493 0.254 0.604; O 3.183 0.833 2.954; O -1.614 0.406 1.269; O 0.273 2.040 -0.449; O -0.303 -2.046 0.341; O 1.652 -0.528 -1.182; O -1.328 -0.075 -1.613; H -1.188 -2.392 0.538; H -2.500 0.079 1.048; H -0.469 2.638 -0.274; H -1.507 -0.925 -2.044; H 1.751 -0.122 -2.056; H -1.503 0.239 2.218; H 2.471 -0.290 -0.669; H -1.234 0.569 -2.332; H 0.106 -2.692 -0.257; H 1.021 2.349 0.131", "its_clusters_with_outer_waters": [{"hydrogen_bonds_given_to_the_outer_waters": 8, "hydrogen_bonds_taken_from_them": 7, "ωB97M-V_charge_on_them_e": 0.12, "B3LYP-D4_bonds_to_the_centre_Å": {"sulfuryl O of SO₄": [2.093], "H₂O": [2.093, 2.094, 2.11, 2.111, 2.132]}, "ωB97M-V_chemical_potential_less_that_with_no_outer_waters_kJ_per_mol": -10.5}], "the_first_cluster's_B3LYP-D4_atoms_Å": "Mg 0.000 0.000 0.000; O 1.519 0.300 1.408; S 2.605 1.347 1.365; O 1.950 2.679 1.439; O 3.333 1.205 0.074; O 3.533 1.147 2.487; O -1.569 -0.122 1.379; O -0.293 2.085 -0.135; O 0.278 -2.065 0.211; O 1.466 0.186 -1.537; O -1.292 -0.327 -1.638; H -0.276 -2.455 0.926; H -1.641 -0.993 1.840; H -1.199 2.452 0.061; H -1.154 -1.210 -2.039; H 1.162 0.873 -2.179; H -1.771 0.595 2.032; H 2.263 0.581 -1.100; H -2.246 -0.244 -1.427; H 0.042 -2.546 -0.614; H 0.353 2.550 0.440; O -0.282 -2.847 -2.370; H 0.667 -2.749 -2.627; H -0.579 -3.696 -2.729; O -2.188 2.031 2.921; H -2.764 1.954 3.696; H -1.316 2.377 3.255; O 2.369 -2.143 -2.580; H 2.786 -2.014 -3.446; H 2.052 -1.246 -2.304; O 0.458 2.405 -2.798; H 0.071 2.469 -1.896; H -0.299 2.248 -3.384; O -2.803 2.921 0.392; H -2.719 2.719 1.352; H -3.275 2.140 0.033; O 0.689 -0.072 4.100; H 1.563 -0.018 4.557; H 0.918 -0.076 3.144; O 3.242 0.270 5.055; H 3.300 1.023 5.662; H 3.411 0.649 4.160; O -3.655 0.322 -0.382; H -3.079 0.045 0.368; H -4.500 -0.135 -0.257; O 0.282 2.709 3.758; H 0.434 1.779 4.040; H 0.846 2.803 2.959; O -1.439 -2.677 2.282; H -2.197 -3.279 2.240; H -1.095 -2.713 3.215; O -0.422 -2.460 4.758; H 0.301 -3.077 4.949; H 0.021 -1.592 4.563; O 4.357 -1.451 -0.449; H 4.046 -0.545 -0.247; H 3.755 -1.763 -1.150"}], "run_times": ["a search by a learned potential (OrbMol-v2, with a cheap continuum), with single points by B3LYP-D4 in C-PCM water in PySCF, 3 runs (3 to 22 atoms): 18 to 225 s each on 8 vCPUs (AMD EPYC).", "relaxation of the likeliest forms by B3LYP-D4 in C-PCM water, in PySCF, 4 runs (16 to 21 atoms): 117 to 713 s each on 8 vCPUs (AMD EPYC).", "a search by a learned potential (OrbMol-v2, with a cheap continuum), with single points and forces by B3LYP-D4 in C-PCM water in PySCF (22 atoms): 144 s on 8 vCPUs (Intel Xeon).", "relaxation of the likeliest forms by B3LYP-D4 in C-PCM water, in PySCF, 2 runs (3 to 5 atoms): 17 to 28 s each on 4 vCPUs (AMD EPYC).", "vibrations by B3LYP-D4 in C-PCM water, in PySCF, 2 runs (3 to 5 atoms): 5 to 33 s each on 4 vCPUs (AMD EPYC).", "def2-TZVPD single points in PySCF, in four functionals in SMD water, and in ωB97M-V also in C-PCM and a vacuum, 11 runs (3 to 21 atoms): 11 to 809 s each on 4 vCPUs (AMD EPYC, Intel Xeon).", "vibrations by B3LYP-D4 in C-PCM water, in PySCF, 5 runs (16 to 21 atoms): 158 to 463 s each on 16 vCPUs (AMD EPYC, Intel Xeon).", "a search of outer waters by a learned potential (OrbMol-v2, with a cheap continuum), 7 runs (41 to 57 atoms): 677 to 1,400 s each on 32 vCPUs (AMD EPYC, Intel Xeon).", "relaxation with outer waters by B3LYP-D4 in C-PCM water, in PySCF, 7 runs (41 to 57 atoms): 471 to 1,268 s each on 16 vCPUs (AMD EPYC, Intel Xeon).", "vibrations with outer waters by B3LYP-D4 in C-PCM water, in PySCF, 12 runs (41 to 57 atoms): 1,433 to 2,068 s each on 32 vCPUs (AMD EPYC, Intel Xeon).", "def2-TZVPD single points in PySCF, in three functionals in SMD water, 6 runs (41 to 55 atoms): 486 to 1,024 s each on 16 vCPUs (AMD EPYC, Intel Xeon).", "a search by a learned potential (OrbMol-v2, with a cheap continuum), with single points by B3LYP-D4 in C-PCM water in PySCF (21 atoms): 253 s on 16 vCPUs (AMD EPYC).", "a search by a learned potential (OrbMol-v2, with a cheap continuum), with single points and forces by B3LYP-D4 in C-PCM water in PySCF (21 atoms): 404 s on 16 vCPUs (Intel Xeon).", "def2-TZVPD single points in PySCF, in three functionals in SMD water (57 atoms): 771 s on 32 vCPUs (Intel Xeon)."]}